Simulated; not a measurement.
{"formula": "Sc5HfRu6", "space_group": "Immm", "property": "optical response and colour of a metal", "method": {"name": "r²SCAN", "program": "dft", "known_error": "In our tests on 21 metals, its reflectance near 633 nm missed the measured one by 4 percentage points in the median, but by 19 to 28 in copper, TiN and AuAl₂, and in an earlier test by 38 in VN."}, "notes": ["The spectrum is that of independent particles, without local fields or spin–orbit coupling. The free electrons' damping isn't calculated, but taken as 0.1 eV. The transitions between bands are smeared by 0.1 eV, and their lifetimes, which would smooth peaks and dips, are left out.", "A reflectance is a flat surface's at normal incidence, and the colour is that of its mirror reflection in daylight. They and ε are means over polarisations. The film is free-standing and has that mean ε, and the sunlight is AM1.5G. The sphere is far smaller than the wavelength, and a value for a range is a mean over photon energy. The dip is the lowest clear local minimum from 390 to 750 nm, and its place is only rough.", "The lowest plasmon is taken as the first energy at which ε₁ rises through zero with an ε₂ under 2, or under 5 if that zero is sharp. The strongest peak of energy loss can lie far higher. Over 8 eV ε₁ often grazes zero, so the plasmon can be many eV wide, and another zero could have counted. Its energy hasn't been tested against measurement."], "structure": {"cell": {"a": 4.524, "b": 6.396, "c": 13.567}, "sites": [["Sc", "2a", 0, 0, 0], ["Sc", "4i", 0, 0, 0.3319], ["Sc", "4j", 0.5, 0, 0.1662], ["Hf", "2d", 0.5, 0, 0.5], ["Ru", "4h", 0, 0.2466, 0.5], ["Ru", "8l", 0, 0.2519, 0.1654]], "relaxed_in": "r²SCAN", "starting_structure": "a calculated one from the Alexandria database"}, "values": {"unscreened_plasma_energy_of_free_electrons_eV": 6.47, "least_unscreened_plasma_energy_over_polarisations_eV": 6.2, "polarisation_of_plasmon_and_onset": "none, as they are those of the mean ε", "lowest_plasmon_eV": 11.38, "interband_onset_eV": null, "reflectance_percent": {"450 nm": 40, "550 nm": 44, "633 nm": 34, "650 nm": 32}, "permittivity_at_633_nm": {"ε1": 6.9, "ε2": 9.1}, "dip_in_reflectance": {"wavelength_nm": 680, "reflectance_percent": 29}, "interband_ε2": {"0.5 eV": 28, "0.75 eV": 12, "1 eV": 4.4, "1.25 eV": 2.7, "1.5 eV": 5.4, "2 eV": 9.5, "3 eV": 12, "5 eV": 12}, "colour_CIELAB": {"L*": 71, "a*": -8, "b*": 1, "C*": 8}, "sunlight_absorbed_by_an_opaque_piece_percent": 41, "daylight_through_a_10_nm_film_percent": 32, "width_of_hyperbolic_range_eV": 0.0, "absorption_of_a_small_sphere_in_water_um2_per_um3": {"400 to 700 nm": 13, "700 to 1350 nm": 11}, "mean_interband_ε2_from_800_to_2500_nm": 8.8}, "ground_state": {"method": "r²SCAN", "program": "dft", "energy_above_hull_meV_per_atom": 0, "magnetic_order": "none"}, "notes_on_the_results": {"notes": ["The free electrons' plasma energy is 6.47 eV (6.3 along a, 6.9 along b and 6.2 along c). The mean ε₁ first rises through zero at 1.72 eV, but with an ε₂ of 6.2 that is too damped to count as a plasmon. The lowest zero that is sharp, or has little loss, is the plasmon at 11.38 eV.", "Up to 8 eV, the mean ε₂ of the transitions between bands has local peaks of 15 at 2.4 eV and 23 at 3.9 eV. It is already over 1 at 0.3 eV, the lowest energy that is looked at, so no onset is given. A clear window, in which it stays under 1 just above the plasmon, is looked for only where the plasmon lies under 5 eV.", "Between 0.5 and 5 eV, a small sphere of it in water absorbs with its most prominent peak at 1.63 eV, where its cross-section for each volume is 27 μm² per μm³ and ε is −2.9 + 6.1i for the polarisation that absorbs most. By 5 eV that cross-section has risen further, to 38. The sphere's plasmon needs ε₁ near −3.5 and a small ε₂."]}, "run_times": {"this_property": ["r²SCAN single point with independent-particle optics (12 atoms, 320 k-points, 160-point k-mesh for the optics, 210 bands, k·p interpolation between the k-points): 4.1 min on 4 vCPUs (AMD EPYC)."]}}